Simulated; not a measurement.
{"formula": "BiSbTeO6", "space_group": "P-31c", "property": "band gap", "method": {"name": "HSE06, without phonons or spin–orbit coupling, but for the values that name the coupling", "program": "dft", "known_error": "In our tests on 56 compounds of Tl, Pb or Bi, HSE06 without spin–orbit coupling missed the measured gap by 0.5 eV on average, and was usually too wide."}, "notes": ["The change that spin–orbit coupling makes to the gap is from HSE06 made self-consistent with it.", "In our tests on 16 gaps under 4 eV, HSE06 with the coupling was 0.2 eV narrower than measured on average, and it can be 1 eV narrower in an ionic crystal."], "structure": {"cell": {"a": 5.536, "c": 9.78}, "sites": [["Bi", "2b", 0, 0, 0], ["Sb", "2c", "1/3", "2/3", 0.25], ["Te", "2d", "2/3", "1/3", 0.25], ["O", "12i", 0.0256, 0.3723, 0.1377]], "relaxed_in": "r²SCAN", "starting_structure": "a calculated one from the Alexandria database"}, "values": {"band_gap_eV": 2.3, "gap_type": "direct", "valence_top_at": "Γ", "conduction_bottom_at": "Γ", "least_direct_gap_eV": 2.3, "band_gap_with_spin_orbit_eV": 1.88, "gap_type_with_spin_orbit": "indirect", "least_direct_gap_with_spin_orbit_eV": 2.07}, "ground_state": {"method": "r²SCAN", "program": "dft", "energy_above_hull_meV_per_atom": 169, "band_gap_eV": 1.73, "band_gap_with_spin_orbit_eV": 1.33, "magnetic_order": "none"}, "run_times": {"this_property": ["HSE06 single point with band energies, 2 runs (18 atoms): 13 s (18 k-points, bands at 1 k-point) and 30 s (48 k-points, bands at 2 k-points) on 16 vCPUs (AMD EPYC).", "HSE06+SOC single point with band energies (18 atoms, 18 k-points, bands at 1 k-point): 50 s on 32 vCPUs (AMD EPYC).", "Together these used 38 vCPU-minutes."]}}